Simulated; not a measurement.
{"material": "amorphous SiO₂/largely crystalline HfO₂ with an oxide layer of 75% Lu and 25% Ho", "family": "dipole layers between amorphous silica and largely crystalline hafnia", "design": {"dopant": "Ho", "codopant": "Lu", "share": 75}, "added_cations_1e14_per_cm2": {"Ho": 1.81, "Lu": 5.44}, "method": "Learned potentials made this structure. NEP89 quenched the two films, and PET-MAD relaxed them, and then, with every mass set to 25 u, melted the middle of the stack at 5000 K, held it at 3200 K for 4.5 ps, cooled it to 1400 K in 9 ps and then to 100 K, and relaxed it. r²SCAN in our DFT code at 500 eV (PAW, Γ point, dipole correction) then relaxed it for up to 12 steps, towards 0.12 eV/Å. Atoms tagged 0 stayed where the potentials put them, and those tagged 2 moved as one body. The undoped stacks' and crystalline oxides' values were calculated beforehand in our DFT code, with the same PAW files. A threshold shift is the vacuum step of a blank, which is the same stack with a layer of HfO₂, less this stack's. The learned potential is poor for open 4f shells, so it melted Y in place of Ho, and only the DFT relaxation tells the two apart. There Ho is trivalent, with its 4f electrons held in the core, so their levels are left out of the gap.", "check_against_measurements": "This method missed its check: for six elements, differences between mean shifts were 0.32 V off, where 0.25 was allowed and predicting no change gives 0.44. That supports a large change's direction, and not its size. The other quantities are unchecked. No measured shift was compared for Ho. No measured shift was compared for Lu.", "limits": "There is no silicon channel, gate metal or fixed charge, and the layer was put at the interface by hand. The potentials have no explicit long-range electrostatics. PET-MAD's energies favour large dipoles more than r²SCAN's do, so it probably exaggerates differences between layers. The slab's free faces can set its gap. The melt's height is fixed by an assumed volume for each oxide, which the added thickness mostly repeats.", "note": "This is one small glass. Its step scatters from glass to glass by 0.6 to 1.2 V, depending on the layer, so only the mean of many is a prediction. A state's shares are as our DFT code divides it among the atoms, and another division would give other shares.", "caution": "Some of these results are doubtful; see the notes after them.", "zero_of_the_shifts": "The blank only adds HfO₂ to HfO₂, which should shift nothing, yet its vacuum step lies 0.26 ± 0.05 V from that of the stack with no layer, for an unknown cause. So the zero of these shifts is unsure by about that much, and those from the blank were mostly more negative than the measured ones. This layer's mean shift is negative from the blank and positive from the stack with no layer, so the calculation doesn't show which way it moves a threshold.", "threshold_shift_of_all_cells_V": {"mean": -0.136, "standard_error": 0.077, "cells": 128, "mean_from_the_stack_with_no_layer": 0.129}, "r2SCAN": {"vacuum_step_hafnia_less_silica_eV": -1.499, "slab_gap_eV": 4.26, "highest_filled_state_shares": {"O": 0.93, "Si": 0.02, "Hf": 0.0, "Lu": 0.03, "Ho": 0.03}, "lowest_empty_state_shares": {"O": 0.58, "Si": 0.08, "Hf": 0.17, "Lu": 0.15, "Ho": 0.02}, "threshold_shift_V": -0.146, "largest_force_left_eV_per_angstrom": 0.094, "dopants": {"Ho": {"effective_coordination_number": 4.98, "oxygen_bond_angstrom": 2.245, "share_of_its_oxygens_on_Si": 0.75, "share_of_its_oxygens_on_Hf": 0.12}, "Lu": {"effective_coordination_number": 5.05, "oxygen_bond_angstrom": 2.211, "share_of_its_oxygens_on_Si": 0.48, "share_of_its_oxygens_on_Hf": 0.52}}, "Si_O_Si_bridges": 39, "oxygens_on_one_Si": 17, "O_O_bonds": 0}, "structure_from_the_learned_potentials": {"cell_angstrom": [10.5, 10.5, 29.0], "elements": "O Si Si O O Si Si O O Si O O Si O O O O O Si O O O O O O O O O Si O O Si O O O Si Si O O O Si O O O Si O O Si O O Si Si Si O Si O O O O Si O O Si Si Si O Si Si O O O O O O Hf O Hf Hf O O O O Hf Hf O Hf O O O O O O Hf Hf O O Hf Hf O O Hf O O Hf Hf O O O O Hf Hf O O Hf O O Hf O O O O O Hf O O Hf O Hf O Hf O O O O Hf O O O Hf O O O O Hf O O Lu Lu O Lu O Lu Ho O Lu Lu O O O O O O Ho O", "tags": "01110100000101101000111101010101000000001111011110100011100101011101100111221122212122111222121122112212222111121121112212121211122222121122112111111111111111111111", "positions_angstrom": [[0.079, 10.281, 7.694], [8.423, 8.04, 13.488], [7.253, 5.589, 10.742], [1.272, 3.745, 9.848], [1.404, 2.57, 7.49], [6.904, 3.308, 9.132], [5.028, 10.358, 7.058], [2.867, 2.865, 5.38], [10.083, 4.404, 7.713], [9.795, 4.608, 6.102], [2.537, 8.238, 8.462], [7.519, 4.835, 12.063], [1.362, 2.436, 5.868], [7.929, 1.767, 11.941], [6.699, 9.63, 10.776], [9.0, 10.304, 5.534], [7.537, 7.105, 10.406], [5.268, 10.115, 8.637], [1.043, 3.939, 8.29], [8.203, 4.44, 5.751], [8.818, 9.141, 9.352], [8.425, 3.157, 9.744], [1.878, 2.264, 13.249], [1.168, 8.826, 10.441], [4.459, 1.349, 6.754], [7.232, 1.064, 15.0], [0.972, 0.906, 5.478], [4.482, 8.127, 10.382], [0.024, 10.211, 6.056], [1.915, 4.655, 12.057], [4.045, 9.175, 6.525], [4.417, 5.784, 16.158], [6.815, 3.069, 7.534], [0.403, 8.743, 5.535], [2.076, 5.134, 7.895], [9.358, 0.05, 8.746], [3.682, 5.298, 8.117], [0.218, 3.483, 5.341], [10.279, 6.094, 5.652], [7.656, 1.917, 5.415], [5.459, 7.741, 14.241], [9.193, 6.754, 13.991], [6.643, 4.933, 9.426], [5.507, 8.848, 15.387], [0.621, 7.326, 6.275], [5.39, 6.208, 14.924], [3.258, 6.97, 16.179], [5.174, 9.551, 10.152], [9.739, 0.98, 10.03], [2.228, 7.192, 6.064], [8.676, 0.4, 14.957], [4.264, 2.882, 6.226], [7.805, 0.562, 6.28], [8.265, 0.832, 7.825], [9.101, 2.211, 10.893], [5.85, 2.473, 9.973], [3.606, 5.189, 9.803], [6.435, 10.212, 6.276], [4.238, 3.925, 7.483], [2.093, 5.027, 10.487], [4.31, 6.599, 7.363], [1.294, 6.386, 10.131], [3.308, 7.849, 7.073], [0.95, 3.508, 12.801], [1.169, 7.77, 9.216], [9.346, 0.149, 16.437], [7.058, 3.302, 5.963], [8.007, 8.655, 10.66], [4.296, 0.006, 11.195], [5.545, 3.432, 5.346], [0.199, 7.421, 7.86], [10.15, 3.03, 11.849], [9.7, 7.186, 19.922], [6.999, 3.821, 19.604], [4.188, 3.836, 22.133], [0.306, 3.839, 23.607], [5.788, 9.147, 19.504], [3.192, 7.352, 18.312], [5.603, 5.591, 21.65], [3.073, 5.586, 21.845], [2.747, 0.335, 23.656], [9.589, 7.333, 16.588], [6.851, 2.085, 23.233], [0.622, 5.453, 19.49], [8.325, 5.586, 21.845], [6.852, 9.084, 23.233], [4.878, 5.991, 17.771], [1.706, 0.344, 19.611], [7.529, 5.704, 18.064], [7.997, 7.334, 23.657], [5.556, 3.839, 23.605], [5.6, 2.089, 21.648], [3.167, 3.737, 18.222], [1.602, 9.084, 23.235], [8.32, 3.985, 15.916], [0.232, 4.109, 14.14], [1.602, 5.585, 23.236], [4.189, 7.336, 22.134], [9.807, 9.194, 18.268], [6.936, 7.415, 19.845], [1.602, 2.085, 23.233], [0.306, 0.339, 23.606], [1.894, 2.216, 17.684], [9.439, 3.836, 22.133], [9.438, 7.338, 22.133], [0.305, 7.34, 23.609], [0.351, 2.09, 21.65], [10.132, 5.02, 17.756], [9.688, 0.399, 20.048], [8.419, 7.475, 18.379], [5.979, 5.634, 19.52], [3.074, 9.085, 21.845], [2.235, 5.529, 18.121], [8.456, 3.789, 18.049], [7.997, 0.335, 23.656], [9.704, 3.869, 19.988], [8.434, 0.418, 18.395], [7.147, 1.998, 17.78], [2.747, 7.333, 23.658], [3.074, 2.088, 21.844], [4.432, 7.313, 19.967], [8.324, 9.086, 21.845], [0.057, 9.013, 16.332], [2.748, 3.835, 23.659], [8.811, 9.314, 14.49], [9.438, 0.337, 22.132], [4.469, 0.369, 19.959], [5.866, 2.111, 19.512], [4.572, 2.154, 17.937], [4.187, 0.337, 22.132], [5.555, 0.34, 23.606], [0.353, 5.59, 21.651], [8.324, 2.087, 21.843], [5.555, 7.339, 23.609], [0.704, 9.126, 19.654], [0.352, 9.089, 21.649], [3.579, 0.793, 15.774], [4.363, 9.076, 17.974], [6.852, 5.585, 23.235], [5.602, 9.089, 21.65], [4.464, 3.934, 19.853], [9.676, 2.101, 18.096], [7.998, 3.835, 23.658], [0.567, 2.114, 19.516], [7.289, 9.146, 18.028], [6.804, 7.79, 13.331], [2.981, 8.8, 11.616], [5.396, 2.07, 15.754], [8.855, 8.632, 12.018], [1.375, 1.465, 15.059], [5.826, 2.76, 13.749], [9.819, 5.433, 15.55], [8.091, 3.138, 13.802], [1.768, 3.735, 19.787], [3.443, 9.121, 15.534], [3.239, 0.456, 18.132], [4.05, 4.188, 16.22], [6.965, 0.389, 19.813], [1.795, 8.951, 17.527], [1.716, 7.395, 19.713], [4.001, 8.131, 13.481], [1.332, 9.807, 14.969], [5.728, 1.656, 11.89], [9.714, 1.452, 14.305]]}, "structure_after_r2SCAN": {"cell_angstrom": [10.5, 10.5, 29.0], "elements": "O Si Si O O Si Si O O Si O O Si O O O O O Si O O O O O O O O O Si O O Si O O O Si Si O O O Si O O O Si O O Si O O Si Si Si O Si O O O O Si O O Si Si Si O Si Si O O O O O O Hf O Hf Hf O O O O Hf Hf O Hf O O O O O O Hf Hf O O Hf Hf O O Hf O O Hf Hf O O O O Hf Hf O O Hf O O Hf O O O O O Hf O O Hf O Hf O Hf O O O O Hf O O O Hf O O O O Hf O O Lu Lu O Lu O Lu Ho O Lu Lu O O O O O O Ho O", "tags": "01110100000101101000111101010101000000001111011110100011100101011101100111221122212122111222121122112212222111121121112212121211122222121122112111111111111111111111", "positions_angstrom": [[0.079, 10.281, 7.694], [8.293, 8.184, 13.334], [7.146, 5.682, 10.66], [1.28, 3.801, 9.851], [1.404, 2.57, 7.49], [6.876, 3.334, 9.118], [5.028, 10.358, 7.058], [2.867, 2.865, 5.38], [10.083, 4.404, 7.713], [9.795, 4.608, 6.102], [2.537, 8.238, 8.462], [7.457, 4.954, 11.982], [1.362, 2.436, 5.868], [7.862, 1.831, 11.857], [6.62, 9.733, 10.779], [9.0, 10.304, 5.534], [7.359, 7.206, 10.323], [5.268, 10.115, 8.637], [1.043, 3.939, 8.29], [8.203, 4.44, 5.751], [8.715, 9.158, 9.261], [8.402, 3.184, 9.681], [1.773, 2.348, 13.118], [0.998, 8.939, 10.305], [4.459, 1.349, 6.754], [7.042, 1.222, 14.709], [0.972, 0.906, 5.478], [4.398, 8.202, 10.399], [0.024, 10.211, 6.056], [1.87, 4.763, 12.037], [4.045, 9.175, 6.525], [4.132, 6.038, 15.905], [6.815, 3.069, 7.534], [0.403, 8.743, 5.535], [2.076, 5.134, 7.895], [9.358, 0.05, 8.746], [3.682, 5.298, 8.117], [0.218, 3.483, 5.341], [10.279, 6.094, 5.652], [7.656, 1.917, 5.415], [5.306, 7.963, 14.056], [9.069, 6.897, 13.806], [6.602, 4.967, 9.354], [5.356, 9.11, 15.155], [0.621, 7.326, 6.275], [5.182, 6.445, 14.738], [2.982, 7.227, 15.911], [5.101, 9.609, 10.149], [9.723, 0.994, 10.03], [2.228, 7.192, 6.064], [8.504, 0.603, 14.688], [4.264, 2.882, 6.226], [7.805, 0.562, 6.28], [8.265, 0.832, 7.825], [9.063, 2.253, 10.842], [5.812, 2.52, 9.962], [3.615, 5.223, 9.797], [6.435, 10.212, 6.276], [4.238, 3.925, 7.483], [2.098, 5.1, 10.47], [4.31, 6.599, 7.363], [1.326, 6.48, 10.142], [3.308, 7.849, 7.073], [0.873, 3.618, 12.708], [1.139, 7.812, 9.177], [9.148, 0.404, 16.184], [7.058, 3.302, 5.963], [7.893, 8.731, 10.568], [4.198, 0.11, 11.108], [5.545, 3.432, 5.346], [0.199, 7.421, 7.86], [10.065, 3.175, 11.76], [9.4, 7.45, 19.627], [6.695, 4.074, 19.314], [3.876, 4.117, 21.834], [-0.006, 4.12, 23.309], [5.5, 9.412, 19.201], [2.885, 7.614, 18.059], [5.291, 5.872, 21.352], [2.762, 5.866, 21.546], [2.436, 0.615, 23.357], [9.391, 7.537, 16.37], [6.54, 2.366, 22.935], [0.335, 5.727, 19.222], [8.013, 5.867, 21.547], [6.54, 9.365, 22.935], [4.577, 6.24, 17.515], [1.391, 0.636, 19.332], [7.237, 5.963, 17.783], [7.685, 7.615, 23.358], [5.245, 4.12, 23.307], [5.289, 2.37, 21.349], [2.862, 4.007, 17.931], [1.291, 9.364, 22.936], [8.111, 4.215, 15.653], [0.202, 4.204, 14.078], [1.29, 5.866, 22.937], [3.877, 7.617, 21.836], [9.497, 9.448, 17.992], [6.645, 7.691, 19.551], [1.29, 2.366, 22.935], [-0.005, 0.619, 23.308], [1.582, 2.48, 17.336], [9.128, 4.117, 21.835], [9.127, 7.618, 21.835], [-0.006, 7.621, 23.311], [0.04, 2.37, 21.351], [9.861, 5.236, 17.516], [9.374, 0.671, 19.747], [8.125, 7.741, 18.088], [5.693, 5.9, 19.238], [2.763, 9.366, 21.547], [1.931, 5.807, 17.844], [8.154, 4.052, 17.773], [7.686, 0.615, 23.357], [9.396, 4.134, 19.71], [8.135, 0.674, 18.092], [6.814, 2.257, 17.442], [2.435, 7.613, 23.359], [2.762, 2.368, 21.546], [4.143, 7.597, 19.678], [8.012, 9.367, 21.547], [-0.191, 9.234, 16.078], [2.436, 4.116, 23.36], [8.676, 9.485, 14.304], [9.126, 0.617, 21.834], [4.17, 0.634, 19.669], [5.561, 2.382, 19.229], [4.26, 2.442, 17.678], [3.876, 0.617, 21.834], [5.244, 0.621, 23.307], [0.042, 5.871, 21.352], [8.013, 2.368, 21.545], [5.244, 7.62, 23.31], [0.41, 9.396, 19.36], [0.041, 9.37, 21.351], [3.39, 1.031, 15.565], [4.081, 9.335, 17.665], [6.541, 5.866, 22.936], [5.291, 9.37, 21.352], [4.155, 4.221, 19.57], [9.352, 2.362, 17.813], [7.686, 4.116, 23.359], [0.244, 2.385, 19.228], [6.99, 9.411, 17.724], [6.675, 7.965, 13.176], [2.808, 8.947, 11.494], [5.224, 2.277, 15.545], [8.792, 8.724, 11.881], [1.168, 1.712, 14.962], [5.684, 2.962, 13.545], [9.694, 5.602, 15.358], [7.912, 3.342, 13.599], [1.467, 3.984, 19.482], [3.27, 9.373, 15.318], [2.943, 0.716, 17.874], [3.732, 4.458, 15.944], [6.666, 0.667, 19.506], [1.517, 9.212, 17.331], [1.424, 7.658, 19.47], [3.844, 8.336, 13.318], [1.15, 10.028, 14.78], [5.692, 1.652, 11.836], [9.54, 1.665, 14.073]]}, "notes_on_the_results": {"known_limit": "Where our DFT code holds a lanthanide's 4f shell in the core, it uses pslibrary's PAW files with an added f projector. That projector was set by agreement with VASP, so a repeat in VASP isn't wholly independent. "}, "run_times": ["melt and quench of 2 cells with the learned potential PET-MAD, 64 runs (164 atoms): 2,231 to 6,120 s each on 4 vCPUs (AMD EPYC, Intel Xeon).", "r²SCAN relaxation in our DFT code, 128 runs (164 atoms): 119 to 1,340 s each on 16 vCPUs (AMD EPYC, Intel Xeon).", "HSE06 single point in our DFT code, 4 runs (164 atoms): 562 to 1,025 s each on 16 vCPUs (AMD EPYC, Intel Xeon)."]}